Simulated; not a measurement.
{"conductor": "RuAl (CsCl type)", "space_group": "Pm-3m (221)", "shape": "a free-standing (111) film with both faces ending in Al", "atoms_in_the_bare_cut's_repeat": "Al5Ru4", "cover_on_the_upper_face": "H", "nominal_thickness_nm_at_r²SCAN's_lattice": 0.78, "series": ["The (111) films of RuAl (CsCl type) with both faces ending in Al, with H on the upper face", "Covers on the 0.78 nm (111) film of RuAl (CsCl type) with both faces ending in Al"], "about": "The ballistic conductance counts the channels that are open along the current, with the atoms at rest. It's the most that this perfect periodic structure could pass, with ideal contacts, and isn't a resistivity: a real line conducts far less once it's longer than a mean free path, and roughness can scatter its surface's states most.", "method": "Plane-wave PAW DFT in VASP, in r²SCAN, PBEsol and RPBE, at 450 eV, with the datasets H, Al and Ru_pv, about 13 Å of vacuum and no dipole correction. The structure is r²SCAN's, and in PBEsol and RPBE it's scaled evenly to that method's own bulk volume, without being relaxed again. The self-consistent run, which gives the work function, has a Gaussian smearing of 0.06 eV, and k-points that span 60 Å or more. In its fixed potential we took the bands and their slopes at 1585 k-points in r²SCAN, on a mesh that is 3 times as fine near the Fermi level. Our own script then continued each level linearly across its cell of that mesh, found the chemical potential at 300 K, and averaged the number of open channels over the electrons' energies. The bulk's values are calculated likewise, along the same direction. The nominal thickness is that of a layer that holds the conductor's atoms at the bulk's mean volume for an atom. The adsorption energy is over the bare film and half of a molecule of H2, at 0 K and with no zero-point energy, so a negative one binds. 1 fΩ m² is 10⁻¹⁵ Ω m², and one quantum is 77.5 µS.", "structure_found_by": "It's a flat cut through the crystal. It keeps r²SCAN's bulk lattice along its plane, in the shortest repeat. PBEsol relaxed all its atoms, both as cut and from a shaken start with no symmetry. The shaken one ended no lower, to within 5 meV, so r²SCAN then relaxed the other. Longer repeats and other packings weren't searched, so it needn't be the lowest form, and a real film might reconstruct or break up. One H atom in each repeat was then set on the upper face at 6 places in turn, and the whole film was shaken and relaxed in PBEsol. Those ended up to 1.31 eV apart, and r²SCAN relaxed the lowest, in any symmetry that it nearly had and that cost it no energy. Other coverages, other orders and starts beneath the face weren't tried. The cover has one atom in each repeat of the bare film, or 6.5 per nm². It's perfectly ordered, so it changes the bands but scatters nothing. Its atoms lie 4.2 Å apart, in rows that are 3.7 Å apart and run at 0° to [10-1] and 90° to [1-21]. r²SCAN's relaxation has 0.1 eV of smearing, and k-points that span 40 Å or more. With those it also tried a start with parallel moments and one with mixed signs. No moment of 0.1 μB stayed that lowers the cell by 3 meV, so the final runs start with no spin.", "tests": "Our sums gave free electrons' exact conductance within 1% in one, two and three dimensions, but they can miscount at a node or a small gap, usually upwards, unless the mesh there is very fine. Several metals' bulk conductances are within about 1% of those that a second code, our DFT code, gave by another method, and CoSi's and CuAl2's within 3%. A finer mesh moved most tested bulks' by at most about 1%. In seven films, of Cu, Ru, Mo, NiAl, MoP, CoSi and NbAs, a cutoff of 600 eV, 5 Å more vacuum, denser k-points or a finer mesh for the bands moved r²SCAN's conductance by at most 1.1%, its excess energy by 0.4% and its work function by 0.03 eV (0.7%). ", "lab_check": "The conductance hasn't been checked against measurements. The work functions missed our check, on 24 clean faces of ten elements, in films of 1.5 nm or more, against Derry, Kern and Worth's recommended values (as arXiv:1902.07811 quotes them). On average r²SCAN's were 0.28 eV (5.9%) off, PBEsol's 0.20 eV (4.2%) and RPBE's 0.41 eV (8.7%), mostly too low, where our mark was 5%. Their changes between faces were 38 to 43% off, against a mark of 35%, though about 89% had the right sign.", "results": {"r²SCAN": {"ballistic_conductance_along": {"[10-1]": {"in_quanta_of_2e2_over_h_per_nm_of_width": 6.13, "per_area_of_the_cross_section_per_fOhm_m2": 0.613, "the_bulk's_per_fOhm_m2": 1.36, "over_the_bulk's": 0.45, "over_the_bare_film's": 1.22, "quanta_with_the_chemical_potential_shifted_by_eV": {"-0.2": 6.92, "-0.1": 6.39, "+0.1": 6.25, "+0.2": 6.45}, "conductivity_over_the_bulk's_if_all_states_had_one_lifetime": 0.309}, "[1-21]": {"in_quanta_of_2e2_over_h_per_nm_of_width": 5.95, "per_area_of_the_cross_section_per_fOhm_m2": 0.595, "the_bulk's_per_fOhm_m2": 1.37, "over_the_bulk's": 0.435, "over_the_bare_film's": 1.19, "quanta_with_the_chemical_potential_shifted_by_eV": {"-0.2": 6.46, "-0.1": 5.89, "+0.1": 6.06, "+0.2": 6.44}, "conductivity_over_the_bulk's_if_all_states_had_one_lifetime": 0.275}}, "density_of_states_at_the_chemical_potential_per_eV_and_atom_of_the_conductor": 0.504, "the_bulk's_density_of_states": 0.773, "mean_of_the_two_faces'_work_functions_eV": 4.68, "adsorption_energy_eV_per_atom": -0.93}, "PBEsol": {"lengths_scaled_by": 0.9978, "ballistic_conductance_along": {"[10-1]": {"in_quanta_of_2e2_over_h_per_nm_of_width": 6.12, "per_area_of_the_cross_section_per_fOhm_m2": 0.613, "the_bulk's_per_fOhm_m2": 1.37, "over_the_bulk's": 0.447, "over_the_bare_film's": 1.16, "quanta_with_the_chemical_potential_shifted_by_eV": {"-0.2": 7.11, "-0.1": 7.28, "+0.1": 6.19, "+0.2": 6.43}, "conductivity_over_the_bulk's_if_all_states_had_one_lifetime": 0.277}, "[1-21]": {"in_quanta_of_2e2_over_h_per_nm_of_width": 5.96, "per_area_of_the_cross_section_per_fOhm_m2": 0.597, "the_bulk's_per_fOhm_m2": 1.37, "over_the_bulk's": 0.435, "over_the_bare_film's": 1.12, "quanta_with_the_chemical_potential_shifted_by_eV": {"-0.2": 6.99, "-0.1": 6.72, "+0.1": 6.1, "+0.2": 6.52}, "conductivity_over_the_bulk's_if_all_states_had_one_lifetime": 0.246}}, "density_of_states_at_the_chemical_potential_per_eV_and_atom_of_the_conductor": 0.595, "the_bulk's_density_of_states": 0.794, "mean_of_the_two_faces'_work_functions_eV": 4.67, "adsorption_energy_eV_per_atom": -1.02}, "RPBE": {"lengths_scaled_by": 1.0125, "ballistic_conductance_along": {"[10-1]": {"in_quanta_of_2e2_over_h_per_nm_of_width": 6.06, "per_area_of_the_cross_section_per_fOhm_m2": 0.598, "the_bulk's_per_fOhm_m2": 1.33, "over_the_bulk's": 0.451, "over_the_bare_film's": 1.16, "quanta_with_the_chemical_potential_shifted_by_eV": {"-0.2": 6.98, "-0.1": 7.09, "+0.1": 6.15, "+0.2": 6.34}, "conductivity_over_the_bulk's_if_all_states_had_one_lifetime": 0.291}, "[1-21]": {"in_quanta_of_2e2_over_h_per_nm_of_width": 5.89, "per_area_of_the_cross_section_per_fOhm_m2": 0.582, "the_bulk's_per_fOhm_m2": 1.33, "over_the_bulk's": 0.437, "over_the_bare_film's": 1.13, "quanta_with_the_chemical_potential_shifted_by_eV": {"-0.2": 6.73, "-0.1": 6.5, "+0.1": 6.03, "+0.2": 6.39}, "conductivity_over_the_bulk's_if_all_states_had_one_lifetime": 0.257}}, "density_of_states_at_the_chemical_potential_per_eV_and_atom_of_the_conductor": 0.607, "the_bulk's_density_of_states": 0.855, "mean_of_the_two_faces'_work_functions_eV": 4.53, "adsorption_energy_eV_per_atom": -0.71}}, "agreement_on_the_conductance_per_area": {"[10-1]": {"range_across_methods_as_percent_of_their_mean": 2, "it_is": "below the bulk's in every method"}, "[1-21]": {"range_across_methods_as_percent_of_their_mean": 3, "it_is": "below the bulk's in every method"}}, "inside_the_film": {"about": "In r²SCAN. The shares of the conductance along [10-1] weigh each state by its projections on the atoms' spheres, which favour d orbitals.", "layers": 9, "spacings_of_the_top_layers_in_the_bulk_and_here_A": [[0.861, 0.676], [0.861, 0.98], [0.861, 0.847]], "the_cover": {"atoms_per_nm2": 6.5, "height_over_the_conductor's_highest_atom_A": 0.89, "bonds_within_1.25_times_its_shortest_A": {"Ru": [1.68], "Al": [2.02]}, "percent_of_the_conductance": 0.4}, "percent_of_the_conductance_by_layer_from_the_top": [["Al", 2.6], ["Ru", 30.5], ["Al", 1.3], ["Ru", 14.5], ["Al", 0.6], ["Ru", 13.0], ["Al", 1.0], ["Ru", 33.1], ["Al", 2.9]]}, "structure_in_r²SCAN": {"repeat_A": [[4.2186, 0.0, 0.0], [2.1093, 3.6534, 0.0]], "currents'_directions": {"[10-1]": [1.0, 0.0, 0.0], "[1-21]": [0.0, -1.0, 0.0]}, "atoms_A": [["Al", 2.206, 1.192, 7.582], ["Ru", 4.315, 2.411, 8.219], ["Al", 0.096, -0.027, 9.188], ["Ru", 2.206, 1.189, 10.019], ["Al", 4.315, 2.405, 10.851], ["Ru", 0.096, -0.033, 11.728], ["Al", 2.206, 1.193, 12.575], ["Ru", 4.315, 2.41, 13.555], ["Al", 0.096, -0.011, 14.232], ["H", 0.096, 1.799, 15.125]]}, "run_times": ["r²SCAN relaxation of a bulk crystal, in VASP, 3 runs (1 to 2 atoms): 12 to 28 s each on 16 vCPUs (AMD EPYC).", "r²SCAN bands of a bulk crystal, in VASP (2 atoms): 431 s on 16 vCPUs (Intel Xeon).", "PBEsol relaxation of a bulk crystal, in VASP, 4 runs (1 to 2 atoms): 6 to 12 s each on 16 vCPUs (AMD EPYC, Intel Xeon).", "PBEsol bands of a bulk crystal, in VASP (2 atoms): 132 s on 16 vCPUs (Intel Xeon).", "RPBE relaxation of a bulk crystal, in VASP, 4 runs (1 to 2 atoms): 6 to 16 s each on 16 vCPUs (AMD EPYC).", "RPBE bands of a bulk crystal, in VASP (2 atoms): 176 s on 16 vCPUs (Intel Xeon).", "PBEsol relaxation of a film, in VASP, 9 runs (9 to 10 atoms): 54 to 1,319 s each on 16 vCPUs (AMD EPYC, Intel Xeon).", "r²SCAN relaxation of a film, in VASP, 2 runs (9 to 10 atoms): 207 to 741 s each on 16 vCPUs (AMD EPYC, Intel Xeon).", "r²SCAN single point of a film, in VASP, 5 runs (9 to 10 atoms): 152 to 673 s each on 16 vCPUs (AMD EPYC, Intel Xeon).", "r²SCAN bands of a film, in VASP, 2 runs (9 to 10 atoms): 3,123 to 6,150 s each on 16 vCPUs (AMD EPYC).", "r²SCAN single point of a bulk crystal, in VASP, 2 runs (1 to 2 atoms): 20 to 91 s each on 16 vCPUs (AMD EPYC).", "PBEsol bands of a film, in VASP, 2 runs (9 to 10 atoms): 1,293 to 2,619 s each on 16 vCPUs (AMD EPYC, Intel Xeon).", "PBEsol single point of a bulk crystal, in VASP, 2 runs (1 to 2 atoms): 5 to 25 s each on 16 vCPUs (AMD EPYC, Intel Xeon).", "RPBE bands of a film, in VASP, 2 runs (9 to 10 atoms): 1,916 to 2,249 s each on 16 vCPUs (AMD EPYC).", "RPBE single point of a bulk crystal, in VASP, 2 runs (1 to 2 atoms): 37 to 47 s each on 16 vCPUs (AMD EPYC).", "PBEsol relaxation of a film, in VASP, which ended unfinished (10 atoms): 883 s on 16 vCPUs (AMD EPYC).", "r²SCAN relaxation of a molecule, in VASP, 2 runs (2 atoms): 26 to 31 s each on 16 vCPUs (AMD EPYC).", "r²SCAN single point of a molecule, in VASP (2 atoms): 12 s on 16 vCPUs (AMD EPYC).", "PBEsol single point of a film, in VASP (9 atoms): 65 s on 16 vCPUs (AMD EPYC).", "PBEsol relaxation of a molecule, in VASP, 2 runs (2 atoms): 6 to 11 s each on 16 vCPUs (AMD EPYC, Intel Xeon).", "PBEsol single point of a molecule, in VASP (2 atoms): 7 s on 16 vCPUs (AMD EPYC).", "RPBE single point of a film, in VASP (9 atoms): 64 s on 16 vCPUs (AMD EPYC).", "RPBE relaxation of a molecule, in VASP, 2 runs (2 atoms): 6 to 25 s each on 16 vCPUs (AMD EPYC).", "RPBE single point of a molecule, in VASP (2 atoms): 8 s on 16 vCPUs (AMD EPYC)."]}